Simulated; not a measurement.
{"material": "monolayer MoSSe (S side down) on In(101)", "family": "contacts to monolayer semiconductors", "design": {"channel": "S-down-MoSSe", "contact": "In", "face": null}, "system": "monolayer MoSSe (S side down) on In(101)", "channel": "MoSSe (S side down)", "contact": "In", "contact_structure": "body-centred tetragonal", "contact_face": "(101)", "method": "One unstrained sheet on a slab of the contact, relaxed in r²SCAN+rVV10 by our DFT code, with 0.1 eV of Gaussian smearing, from a structure that the learned potential PET-MAD had chosen and relaxed. The Fermi level and the electrostatic potential are from r²SCAN+rVV10 single points in our DFT code. The work of separation is from r²SCAN+rVV10 single points on the whole and its two parts, in our DFT code. The free sheet's HSE06 band edges, from our DFT code, with corrections for spin–orbit coupling and the k-mesh from r²SCAN+rVV10 in VASP 6.6.1 (our patched build), are placed by the electrostatic potential at the sheet's innermost atoms. The values are the cells' weighted mean. The sheet can shift the work function even of this contact's underside, so that is taken from a single point on each bare slab, with the contact's atoms left in place, in r²SCAN+rVV10 in our DFT code. The change in the vacuum level is counted from that bare underside too, so it includes any change that the sheet makes by moving the contact's top atoms.", "check_against_measurements": {"summary": "Against published spectra of 18 monolayers on clean conductors (such as those of Bruix et al.), hole barriers were 0.20 eV off (root mean square, and 0.64 at worst), and the change from one channel to another 0.13 eV off, while three monolayer transistors' electron barriers (Xing et al. and Liu et al.) were 0.16 to 0.63 eV under the calculated ones. The change from one contact to another is much less sure: in those spectra it was 0.23 eV off, no better than predicting no change (0.20), and in devices, mostly of thicker flakes that were calculated as one sheet, it was 0.34 eV off against 0.42, a gain that rests on one laboratory's series, with only 5 of 14 large calculated changes measured at half their size or more. One more measured contact gave no result, as its relaxation didn't settle. A later comparison, with one spectrum each of MoSSe, WSSe, PtTe₂, phosphorene, arsenene and PbI₂ (such as that of Sakano et al.), was worse: their hole barriers were 0.38 eV off (0.73 for phosphorene), and a change of channel 0.41 eV, against 0.73 for predicting none. Beyond those, only the dichalcogenides of Mo and W, PtSe₂, InSe and GaSe were compared. The other properties, the metallic compounds and most of the other contacts weren't.", "properties": {"electron barrier": {"bar": "missed, with an error of 0.23 eV in a change of contact in spectra, against 0.20 for predicting no change, though it met the bar in devices and, over all the spectra, for a change of channel", "least_change_taken_as_resolved": "0.45 eV"}, "hole barrier": {"bar": "missed, with an error of 0.23 eV in a change of contact in spectra, against 0.20 for predicting no change, though it met the bar in devices and, over all the spectra, for a change of channel", "least_change_taken_as_resolved": "0.45 eV"}}, "failed": {"a barrier's change between two contacts, against spectra": "an error in a change of 0.23 eV, against a bar of 0.40 and 0.20 for predicting no change, though it beat that against devices"}}, "limits": "This is an ideal, clean and static contact to an undoped sheet, unlike a metal that is evaporated straight onto one. The free sheet's edges are moved rigidly, which leaves out the contact's screening of the gap and the mixing of their states. Barriers read from transistors can be far lower. Only pure Fe, Co and Ni have spin, and no charge density wave is looked for, though a contact's free top layer can relax into one. A thin slab's work function and the change in its vacuum level swing with its thickness, and the sheet can settle differently on each slab. Here the two slabs' changes are 0.18 eV apart (4.5% of the work function).", "notes": ["its edges are moved with the potential at its middle, so once carriers enter a band that lies on one side, the barriers can be off by about 0.3 eV"], "definitions": "The electron barrier is the sheet's conduction edge less the Fermi level, and the hole barrier the Fermi level less its valence edge. The spacing is between the two facing planes of atoms. The work of separation parts the two without letting either relax.", "free_sheet": {"structure": "Janus 2H", "lattice_A": [3.237, 3.237], "ionisation_energy_eV": 6.376, "electron_affinity_eV": 4.429}, "values": {"electron_barrier_eV": 0.166, "hole_barrier_eV": 1.781, "work_function_of_slab_underside_eV": 3.931, "vacuum_level_change_on_adding_sheet_eV": -0.063, "rigid_work_of_separation_J_per_m2": 0.516, "spacing_between_outer_planes_A": 3.011}, "cells": [{"contact_thickness": "4 planes", "contact_strains": [0.0165, 0.0009], "area_A2": 145.16, "weight": 0.5, "values": {"electron_barrier_eV": 0.181, "hole_barrier_eV": 1.766, "work_function_of_slab_underside_eV": 3.863, "vacuum_level_change_on_adding_sheet_eV": 0.025, "rigid_work_of_separation_J_per_m2": 0.532, "spacing_between_outer_planes_A": 3.033}, "largest_force_eV_per_A": 0.024, "structure_from_learned_potential": {"cell_A": [[-1.618, 8.409, 0.0], [-16.183, -5.606, 0.0], [0.0, 0.0, 28.38]], "symbols": ["Mo", "S", "Se", "Mo", "S", "Se", "Mo", "S", "Se", "Mo", "S", "Se", "Mo", "S", "Se", "Mo", "S", "Se", "Mo", "S", "Se", "Mo", "S", "Se", "Mo", "S", "Se", "Mo", "S", "Se", "Mo", "S", "Se", "Mo", "S", "Se", "Mo", "S", "Se", "Mo", "S", "Se", "Mo", "S", "Se", "Mo", "S", "Se", "In", "In", "In", "In", "In", "In", "In", "In", "In", "In", "In", "In", "In", "In", "In", "In", "In", "In", "In", "In", "In", "In", "In", "In", "In", "In", "In", "In", "In", "In", "In", "In", "In", "In", "In", "In", "In", "In", "In", "In", "In", "In", "In", "In", "In", "In", "In", "In", "In", "In", "In", "In", "In", "In", "In", "In", "In", "In", "In", "In"], "positions_A": [[-32.002, 0.008, 19.676], [-32.002, 1.87, 18.133], [-31.999, 1.869, 21.366], [-33.612, 2.799, 19.68], [-33.624, 4.674, 18.163], [-33.616, 4.673, 21.368], [-28.764, 0.0, 19.676], [-28.765, 1.874, 18.159], [-28.768, 1.867, 21.364], [-30.391, 2.802, 19.676], [-30.386, 4.674, 18.156], [-30.386, 4.672, 21.366], [-32.002, 5.608, 19.677], [-32.002, 7.48, 18.155], [-32.001, 7.476, 21.363], [-25.528, 0.0, 19.68], [-25.526, 1.868, 18.158], [-25.529, 1.865, 21.372], [-27.146, 2.8, 19.68], [-27.147, 4.671, 18.167], [-27.151, 4.671, 21.37], [-28.768, 5.608, 19.678], [-28.763, 7.474, 18.157], [-28.767, 7.475, 21.368], [-23.908, 2.798, 19.683], [-23.905, 4.675, 18.172], [-23.91, 4.669, 21.372], [-25.53, 5.608, 19.685], [-25.524, 7.476, 18.159], [-25.529, 7.474, 21.372], [-20.673, 2.803, 19.688], [-20.672, 4.672, 18.169], [-20.671, 4.671, 21.38], [-22.287, 5.608, 19.689], [-22.287, 7.474, 18.161], [-22.289, 7.475, 21.377], [-23.907, 8.406, 19.684], [-23.904, 10.277, 18.164], [-23.91, 10.275, 21.375], [-17.438, 2.806, 19.684], [-17.434, 4.672, 18.161], [-17.432, 4.673, 21.373], [-19.053, 5.604, 19.688], [-19.049, 7.471, 18.17], [-19.051, 7.476, 21.372], [-20.674, 8.408, 19.684], [-20.673, 10.282, 18.166], [-20.671, 10.276, 21.375], [-12.415, -3.395, 15.151], [-15.446, -3.736, 15.119], [-10.934, 4.394, 15.174], [-11.269, -0.562, 15.187], [-16.034, 1.544, 15.226], [-5.958, -3.747, 15.159], [-8.046, -1.153, 15.208], [-13.038, 1.942, 15.115], [-4.678, -0.888, 15.153], [-6.096, 1.883, 15.282], [-9.207, 1.82, 15.275], [-1.293, -0.542, 15.223], [-3.016, 2.005, 15.176], [-4.258, 5.011, 15.162], [-1.06, 4.378, 15.273], [-12.824, 3.65, 12.314], [-13.903, -2.704, 12.314], [-9.587, 4.771, 12.314], [-10.666, -1.582, 12.314], [-13.363, 0.473, 12.314], [-6.35, 5.892, 12.314], [-7.429, -0.461, 12.314], [-10.126, 1.594, 12.314], [-3.114, 7.014, 12.314], [-4.193, 0.66, 12.314], [-6.89, 2.716, 12.314], [-16.06, 2.529, 12.314], [-0.956, 1.781, 12.314], [-3.653, 3.837, 12.314], [-16.6, -0.648, 12.314], [-11.083, 3.376, 9.69], [-12.162, -2.978, 9.69], [-7.846, 4.497, 9.69], [-8.925, -1.856, 9.69], [-11.622, 0.199, 9.69], [-4.609, 5.618, 9.69], [-5.688, -0.735, 9.69], [-8.385, 1.32, 9.69], [-1.373, 6.74, 9.69], [-2.452, 0.386, 9.69], [-5.149, 2.442, 9.69], [-14.319, 2.255, 9.69], [-15.398, -4.099, 9.69], [-1.912, 3.563, 9.69], [-14.859, -0.922, 9.69], [-9.341, 3.102, 7.0], [-10.42, -3.252, 7.0], [-6.105, 4.223, 7.0], [-7.184, -2.131, 7.0], [-9.881, -0.075, 7.0], [-2.868, 5.344, 7.0], [-3.947, -1.009, 7.0], [-6.644, 1.046, 7.0], [-15.815, 0.859, 7.0], [-0.71, 0.112, 7.0], [-3.408, 2.167, 7.0], [-12.578, 1.98, 7.0], [-13.657, -4.373, 7.0], [-16.354, -2.317, 7.0], [-13.118, -1.196, 7.0]]}, "structure_after_dft": {"cell_A": [[-1.618, 8.409, 0.0], [-16.183, -5.606, 0.0], [0.0, 0.0, 28.38]], "symbols": ["Mo", "S", "Se", "Mo", "S", "Se", "Mo", "S", "Se", "Mo", "S", "Se", "Mo", "S", "Se", "Mo", "S", "Se", "Mo", "S", "Se", "Mo", "S", "Se", "Mo", "S", "Se", "Mo", "S", "Se", "Mo", "S", "Se", "Mo", "S", "Se", "Mo", "S", "Se", "Mo", "S", "Se", "Mo", "S", "Se", "Mo", "S", "Se", "In", "In", "In", "In", "In", "In", "In", "In", "In", "In", "In", "In", "In", "In", "In", "In", "In", "In", "In", "In", "In", "In", "In", "In", "In", "In", "In", "In", "In", "In", "In", "In", "In", "In", "In", "In", "In", "In", "In", "In", "In", "In", "In", "In", "In", "In", "In", "In", "In", "In", "In", "In", "In", "In", "In", "In", "In", "In", "In", "In"], "positions_A": [[-32.016, 0.005, 19.676], [-32.019, 1.872, 18.137], [-32.012, 1.87, 21.372], [-33.631, 2.804, 19.682], [-33.641, 4.677, 18.167], [-33.628, 4.67, 21.383], [-28.777, 0.0, 19.682], [-28.776, 1.87, 18.159], [-28.784, 1.87, 21.376], [-30.401, 2.803, 19.675], [-30.399, 4.677, 18.159], [-30.4, 4.67, 21.376], [-32.017, 5.609, 19.685], [-32.015, 7.476, 18.158], [-32.016, 7.479, 21.375], [-25.545, 0.002, 19.688], [-25.541, 1.874, 18.166], [-25.545, 1.87, 21.386], [-27.161, 2.804, 19.69], [-27.163, 4.674, 18.17], [-27.165, 4.674, 21.385], [-28.78, 5.61, 19.688], [-28.775, 7.476, 18.158], [-28.782, 7.478, 21.382], [-23.924, 2.806, 19.695], [-23.924, 4.676, 18.173], [-23.928, 4.674, 21.39], [-25.544, 5.609, 19.692], [-25.539, 7.479, 18.168], [-25.546, 7.478, 21.386], [-20.687, 2.804, 19.7], [-20.689, 4.671, 18.174], [-20.685, 4.675, 21.393], [-22.305, 5.608, 19.698], [-22.301, 7.475, 18.176], [-22.306, 7.476, 21.395], [-23.922, 8.412, 19.696], [-23.921, 10.281, 18.174], [-23.926, 10.28, 21.392], [-17.452, 2.804, 19.698], [-17.457, 4.669, 18.168], [-17.444, 4.679, 21.384], [-19.069, 5.607, 19.694], [-19.073, 7.476, 18.17], [-19.06, 7.478, 21.388], [-20.687, 8.411, 19.703], [-20.69, 10.278, 18.178], [-20.686, 10.281, 21.397], [-12.666, -3.594, 15.082], [-15.754, -3.748, 15.111], [-11.1, 4.607, 15.069], [-11.313, -0.826, 15.175], [-15.992, 1.713, 15.203], [-6.137, -3.758, 15.018], [-8.053, -0.975, 15.196], [-12.908, 1.84, 15.06], [-4.671, -0.937, 15.099], [-6.213, 1.807, 15.138], [-9.497, 1.885, 15.229], [-1.369, -0.866, 15.234], [-2.93, 1.874, 15.008], [-4.442, 4.708, 15.151], [-1.148, 4.556, 15.225], [-12.824, 3.65, 12.286], [-13.903, -2.704, 12.286], [-9.587, 4.771, 12.286], [-10.666, -1.582, 12.286], [-13.363, 0.473, 12.286], [-6.35, 5.892, 12.286], [-7.429, -0.461, 12.286], [-10.126, 1.594, 12.286], [-3.114, 7.014, 12.286], [-4.193, 0.66, 12.286], [-6.89, 2.716, 12.286], [-16.06, 2.529, 12.286], [-0.956, 1.781, 12.286], [-3.653, 3.837, 12.286], [-16.6, -0.648, 12.286], [-11.083, 3.376, 9.704], [-12.162, -2.978, 9.704], [-7.846, 4.497, 9.704], [-8.925, -1.856, 9.704], [-11.622, 0.199, 9.704], [-4.609, 5.618, 9.704], [-5.688, -0.735, 9.704], [-8.385, 1.32, 9.704], [-1.373, 6.74, 9.704], [-2.452, 0.386, 9.704], [-5.149, 2.442, 9.704], [-14.319, 2.255, 9.704], [-15.398, -4.099, 9.704], [-1.912, 3.563, 9.704], [-14.859, -0.922, 9.704], [-9.341, 3.102, 7.05], [-10.42, -3.252, 7.05], [-6.105, 4.223, 7.05], [-7.184, -2.131, 7.05], [-9.881, -0.075, 7.05], [-2.868, 5.344, 7.05], [-3.947, -1.009, 7.05], [-6.644, 1.046, 7.05], [-15.815, 0.859, 7.05], [-0.71, 0.112, 7.05], [-3.408, 2.167, 7.05], [-12.578, 1.98, 7.05], [-13.657, -4.373, 7.05], [-16.354, -2.317, 7.05], [-13.118, -1.196, 7.05]]}}, {"contact_thickness": "5 planes", "contact_strains": [0.0165, 0.0009], "area_A2": 145.16, "weight": 0.5, "values": {"electron_barrier_eV": 0.15, "hole_barrier_eV": 1.797, "work_function_of_slab_underside_eV": 3.999, "vacuum_level_change_on_adding_sheet_eV": -0.152, "rigid_work_of_separation_J_per_m2": 0.5, "spacing_between_outer_planes_A": 2.988}, "largest_force_eV_per_A": 0.025, "structure_from_learned_potential": {"cell_A": [[-1.618, 8.409, 0.0], [-16.183, -5.606, 0.0], [0.0, 0.0, 31.038]], "symbols": ["Mo", "S", "Se", "Mo", "S", "Se", "Mo", "S", "Se", "Mo", "S", "Se", "Mo", "S", "Se", "Mo", "S", "Se", "Mo", "S", "Se", "Mo", "S", "Se", "Mo", "S", "Se", "Mo", "S", "Se", "Mo", "S", "Se", "Mo", "S", "Se", "Mo", "S", "Se", "Mo", "S", "Se", "Mo", "S", "Se", "Mo", "S", "Se", "In", "In", "In", "In", "In", "In", "In", "In", "In", "In", "In", "In", "In", "In", "In", "In", "In", "In", "In", "In", "In", "In", "In", "In", "In", "In", "In", "In", "In", "In", "In", "In", "In", "In", "In", "In", "In", "In", "In", "In", "In", "In", "In", "In", "In", "In", "In", "In", "In", "In", "In", "In", "In", "In", "In", "In", "In", "In", "In", "In", "In", "In", "In", "In", "In", "In", "In", "In", "In", "In", "In", "In", "In", "In", "In"], "positions_A": [[-32.137, -0.051, 22.332], [-32.137, 1.81, 20.787], [-32.133, 1.81, 24.02], [-33.747, 2.74, 22.335], [-33.761, 4.614, 20.82], [-33.75, 4.612, 24.025], [-28.9, -0.06, 22.33], [-28.899, 1.814, 20.81], [-28.901, 1.808, 24.018], [-30.525, 2.742, 22.329], [-30.521, 4.614, 20.811], [-30.519, 4.613, 24.019], [-32.136, 5.549, 22.332], [-32.137, 7.421, 20.808], [-32.135, 7.418, 24.019], [-25.663, -0.06, 22.333], [-25.66, 1.808, 20.811], [-25.666, 1.805, 24.027], [-27.279, 2.741, 22.333], [-27.278, 4.612, 20.82], [-27.285, 4.611, 24.023], [-28.903, 5.547, 22.333], [-28.899, 7.415, 20.81], [-28.904, 7.415, 24.022], [-24.042, 2.737, 22.341], [-24.036, 4.615, 20.831], [-24.046, 4.609, 24.031], [-25.662, 5.548, 22.341], [-25.657, 7.417, 20.817], [-25.665, 7.415, 24.028], [-20.809, 2.743, 22.346], [-20.81, 4.612, 20.828], [-20.806, 4.611, 24.038], [-22.422, 5.55, 22.349], [-22.42, 7.413, 20.82], [-22.423, 7.416, 24.038], [-24.04, 8.347, 22.343], [-24.039, 10.216, 20.822], [-24.045, 10.214, 24.033], [-17.572, 2.747, 22.344], [-17.57, 4.611, 20.818], [-17.566, 4.616, 24.03], [-19.19, 5.542, 22.344], [-19.186, 7.41, 20.825], [-19.185, 7.414, 24.029], [-20.809, 8.348, 22.342], [-20.808, 10.222, 20.828], [-20.806, 10.217, 24.035], [-12.526, -3.386, 17.784], [-15.567, -3.83, 17.796], [-11.06, 4.318, 17.827], [-11.41, -0.548, 17.813], [-16.18, 1.497, 17.884], [-6.082, -3.807, 17.829], [-8.215, -1.237, 17.833], [-13.19, 1.933, 17.789], [-4.833, -0.959, 17.809], [-6.19, 1.826, 17.942], [-9.284, 1.778, 17.938], [-1.444, -0.663, 17.927], [-3.104, 1.91, 17.848], [-4.4, 4.898, 17.836], [-1.182, 4.303, 17.923], [-12.824, 3.65, 14.972], [-13.903, -2.704, 14.972], [-9.587, 4.771, 14.972], [-10.666, -1.582, 14.972], [-13.363, 0.473, 14.972], [-6.35, 5.892, 14.972], [-7.429, -0.461, 14.972], [-10.126, 1.594, 14.972], [-3.114, 7.014, 14.972], [-4.193, 0.66, 14.972], [-6.89, 2.716, 14.972], [-16.06, 2.529, 14.972], [-0.956, 1.781, 14.972], [-3.653, 3.837, 14.972], [-16.6, -0.648, 14.972], [-11.083, 3.376, 12.319], [-12.162, -2.978, 12.319], [-7.846, 4.497, 12.319], [-8.925, -1.856, 12.319], [-11.622, 0.199, 12.319], [-4.609, 5.618, 12.319], [-5.688, -0.735, 12.319], [-8.385, 1.32, 12.319], [-1.373, 6.74, 12.319], [-2.452, 0.386, 12.319], [-5.149, 2.442, 12.319], [-14.319, 2.255, 12.319], [-15.398, -4.099, 12.319], [-1.912, 3.563, 12.319], [-14.859, -0.922, 12.319], [-9.341, 3.102, 9.696], [-10.42, -3.252, 9.696], [-6.105, 4.223, 9.696], [-7.184, -2.131, 9.696], [-9.881, -0.075, 9.696], [-2.868, 5.344, 9.696], [-3.947, -1.009, 9.696], [-6.644, 1.046, 9.696], [-15.815, 0.859, 9.696], [-0.71, 0.112, 9.696], [-3.408, 2.167, 9.696], [-12.578, 1.98, 9.696], [-13.657, -4.373, 9.696], [-16.354, -2.317, 9.696], [-13.118, -1.196, 9.696], [-7.6, 2.828, 7.0], [-10.297, 4.883, 7.0], [-4.364, 3.949, 7.0], [-7.061, 6.004, 7.0], [-8.14, -0.349, 7.0], [-1.127, 5.07, 7.0], [-3.824, 7.126, 7.0], [-4.903, 0.772, 7.0], [-14.074, 0.585, 7.0], [-16.771, 2.641, 7.0], [-1.666, 1.893, 7.0], [-10.837, 1.706, 7.0], [-13.534, 3.762, 7.0], [-14.613, -2.592, 7.0], [-11.376, -1.47, 7.0]]}, "structure_after_dft": {"cell_A": [[-1.618, 8.409, 0.0], [-16.183, -5.606, 0.0], [0.0, 0.0, 31.038]], "symbols": ["Mo", "S", "Se", "Mo", "S", "Se", "Mo", "S", "Se", "Mo", "S", "Se", "Mo", "S", "Se", "Mo", "S", "Se", "Mo", "S", "Se", "Mo", "S", "Se", "Mo", "S", "Se", "Mo", "S", "Se", "Mo", "S", "Se", "Mo", "S", "Se", "Mo", "S", "Se", "Mo", "S", "Se", "Mo", "S", "Se", "Mo", "S", "Se", "In", "In", "In", "In", "In", "In", "In", "In", "In", "In", "In", "In", "In", "In", "In", "In", "In", "In", "In", "In", "In", "In", "In", "In", "In", "In", "In", "In", "In", "In", "In", "In", "In", "In", "In", "In", "In", "In", "In", "In", "In", "In", "In", "In", "In", "In", "In", "In", "In", "In", "In", "In", "In", "In", "In", "In", "In", "In", "In", "In", "In", "In", "In", "In", "In", "In", "In", "In", "In", "In", "In", "In", "In", "In", "In"], "positions_A": [[-32.143, -0.047, 22.271], [-32.145, 1.815, 20.729], [-32.139, 1.814, 23.97], [-33.754, 2.746, 22.278], [-33.766, 4.621, 20.766], [-33.755, 4.615, 23.977], [-28.907, -0.055, 22.276], [-28.906, 1.814, 20.755], [-28.914, 1.813, 23.97], [-30.532, 2.746, 22.27], [-30.527, 4.62, 20.756], [-30.527, 4.614, 23.971], [-32.143, 5.555, 22.279], [-32.144, 7.422, 20.753], [-32.144, 7.424, 23.97], [-25.671, -0.054, 22.281], [-25.668, 1.815, 20.761], [-25.672, 1.811, 23.98], [-27.289, 2.745, 22.284], [-27.29, 4.616, 20.771], [-27.292, 4.616, 23.978], [-28.91, 5.553, 22.282], [-28.904, 7.419, 20.756], [-28.911, 7.421, 23.975], [-24.052, 2.747, 22.288], [-24.05, 4.619, 20.771], [-24.054, 4.615, 23.984], [-25.669, 5.553, 22.288], [-25.667, 7.42, 20.763], [-25.673, 7.421, 23.981], [-20.814, 2.749, 22.295], [-20.817, 4.614, 20.77], [-20.812, 4.618, 23.989], [-22.432, 5.551, 22.293], [-22.428, 7.417, 20.772], [-22.434, 7.418, 23.988], [-24.051, 8.353, 22.288], [-24.048, 10.222, 20.77], [-24.053, 10.221, 23.985], [-17.578, 2.746, 22.292], [-17.584, 4.614, 20.764], [-17.571, 4.622, 23.976], [-19.198, 5.551, 22.288], [-19.198, 7.42, 20.769], [-19.187, 7.42, 23.982], [-20.814, 8.354, 22.297], [-20.816, 10.22, 20.778], [-20.813, 10.223, 23.99], [-12.743, -3.637, 17.723], [-15.826, -3.684, 17.758], [-11.17, 4.568, 17.704], [-11.463, -0.842, 17.791], [-16.101, 1.763, 17.842], [-6.233, -3.783, 17.678], [-8.21, -0.999, 17.806], [-13.017, 1.827, 17.716], [-4.798, -0.968, 17.73], [-6.258, 1.808, 17.798], [-9.567, 1.85, 17.885], [-1.486, -0.909, 17.894], [-2.954, 1.847, 17.681], [-4.559, 4.66, 17.775], [-1.307, 4.611, 17.835], [-12.824, 3.65, 14.931], [-13.903, -2.704, 14.931], [-9.587, 4.771, 14.931], [-10.666, -1.582, 14.931], [-13.363, 0.473, 14.931], [-6.35, 5.892, 14.931], [-7.429, -0.461, 14.931], [-10.126, 1.594, 14.931], [-3.114, 7.014, 14.931], [-4.193, 0.66, 14.931], [-6.89, 2.716, 14.931], [-16.06, 2.529, 14.931], [-0.956, 1.781, 14.931], [-3.653, 3.837, 14.931], [-16.6, -0.648, 14.931], [-11.083, 3.376, 12.355], [-12.162, -2.978, 12.355], [-7.846, 4.497, 12.355], [-8.925, -1.856, 12.355], [-11.622, 0.199, 12.355], [-4.609, 5.618, 12.355], [-5.688, -0.735, 12.355], [-8.385, 1.32, 12.355], [-1.373, 6.74, 12.355], [-2.452, 0.386, 12.355], [-5.149, 2.442, 12.355], [-14.319, 2.255, 12.355], [-15.398, -4.099, 12.355], [-1.912, 3.563, 12.355], [-14.859, -0.922, 12.355], [-9.341, 3.102, 9.797], [-10.42, -3.252, 9.797], [-6.105, 4.223, 9.797], [-7.184, -2.131, 9.797], [-9.881, -0.075, 9.797], [-2.868, 5.344, 9.797], [-3.947, -1.009, 9.797], [-6.644, 1.046, 9.797], [-15.815, 0.859, 9.797], [-0.71, 0.112, 9.797], [-3.408, 2.167, 9.797], [-12.578, 1.98, 9.797], [-13.657, -4.373, 9.797], [-16.354, -2.317, 9.797], [-13.118, -1.196, 9.797], [-7.6, 2.828, 7.152], [-10.297, 4.883, 7.152], [-4.364, 3.949, 7.152], [-7.061, 6.004, 7.152], [-8.14, -0.349, 7.152], [-1.127, 5.07, 7.152], [-3.824, 7.126, 7.152], [-4.903, 0.772, 7.152], [-14.074, 0.585, 7.152], [-16.771, 2.641, 7.152], [-1.666, 1.893, 7.152], [-10.837, 1.706, 7.152], [-13.534, 3.762, 7.152], [-14.613, -2.592, 7.152], [-11.376, -1.47, 7.152]]}}], "notes_on_the_results": {"notes": ["in the first cell, the contact's top atoms have rearranged, by up to 1.46 Å over the learned potential's relaxation and DFT's, while the slab's underside was held flat, so the barriers and the step in the vacuum level include any change that this makes in the contact", "in the second cell, the contact's top atoms have rearranged, by up to 1.49 Å over the learned potential's relaxation and DFT's, while the slab's underside was held flat, so the barriers and the step in the vacuum level include any change that this makes in the contact", "the sheet is polar, so its ionisation energy and affinity are those of the side that faces the contact; on the free sheet's far side the vacuum level differs from that side's by −0.74 eV, in r²SCAN+rVV10", "in the slab's own method the sheet's conduction edge lies at +0.01 eV from the Fermi level, so with 0.1 eV of smearing electrons enter that band and hold the Fermi level there; the electron barrier uses HSE06's edge with its spin–orbit shift, which lies at +0.16 eV from that one"]}, "run_times": ["starting structure from the learned potential PET-MAD, 2 runs (108 to 123 atoms): 127 to 152 s each on 16 vCPUs (AMD EPYC).", "r²SCAN+rVV10 relaxation in our DFT code, 2 runs (108 to 123 atoms): 576 to 586 s each on 60 vCPUs (AMD EPYC).", "r²SCAN+rVV10 single point in our DFT code, 2 runs (108 to 123 atoms): 165 to 252 s each on 60 vCPUs (AMD EPYC).", "r²SCAN+rVV10 single points on the whole and its two parts in our DFT code, 2 runs (108 to 123 atoms): 211 to 240 s each on 60 vCPUs (AMD EPYC).", "single point in r²SCAN+rVV10, in our DFT code, 2 runs (60 to 75 atoms): 90 to 354 s each on 16 vCPUs (AMD EPYC, Intel Xeon)."]}